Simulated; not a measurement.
{"formula": "MgInGaS4", "space_group": "Imma", "property": "spin–orbit splittings at the band edges", "method": {"name": "r²SCAN with spin–orbit coupling", "program": "dft", "known_error": "In our tests on 11 semiconductors with no atom heavier than tellurium, r²SCAN's split-off energies were typically 5% under the measured ones (in Carrier and Wei, arXiv:cond-mat/0403409), while its gaps are usually too narrow, and its spin splittings have had only one test against measurement (Sakano et al., arXiv:1205.3005)."}, "notes": ["The bands, and so the gap, were made self-consistent with spin–orbit coupling, with no atom moved.", "The crystal has an inversion, which with time reversal keeps every level twofold, so no band's spins are split.", "Coordinates of k are in the reciprocal axes of the conventional cell.", "The remaining notes are on the crystal's structure and ground state.", "The gap in r²SCAN is typically 20 to 30% too narrow, by our tests."], "structure": {"cell": {"a": 7.375, "b": 7.459, "c": 10.457}, "sites": [["Mg", "4c", 0.25, 0.25, 0.25], ["In", "4a", 0, 0, 0], ["Ga", "4e", 0, 0.25, 0.6342], ["S", "8h", 0, 0.0101, 0.2484], ["S", "8i", 0.2492, 0.25, 0.0039]], "relaxed_in": "r²SCAN", "starting_structure": "a calculated one from the Alexandria database"}, "values": {"r²SCAN_gap_without_the_coupling_eV": 1.33, "r²SCAN_gap_with_the_coupling_eV": 1.33, "valence_top_at": "near k = (0, 0.33, 0)", "conduction_bottom_at": "Γ", "valence_spin_splitting_meV": 0, "valence_spin_splitting_coefficient_α_eV_Å": 0, "conduction_spin_splitting_meV": 0, "conduction_spin_splitting_coefficient_α_eV_Å": 0}, "ground_state": {"method": "r²SCAN", "program": "dft", "energy_above_hull_meV_per_atom": 36, "magnetic_order": "none"}, "notes_on_the_results": {"notes": ["Without the coupling, neither edge is a threefold level that lies clear of the other bands, so no split-off energy is given."]}, "run_times": {"this_property": ["r²SCAN+SOC single point with band energies (14 atoms, 3×3×3 k-mesh, with a search for the band edges over many further k-points): 10 s on 16 vCPUs (AMD EPYC)."]}}